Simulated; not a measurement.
{"formula": "SrSe", "space_group": "Fm-3m", "property": "the band gap in LAK, TASK, mTASK or HLE17, semilocal stand-ins for a hybrid", "method": {"name": "a meta-GGA made for gaps, starting from the crystal as relaxed in r²SCAN+rVV10", "program": "VASP 6.6.1", "settings": {"functional": "HLE17"}, "run_in": "HLE17", "in_general": "Each meta-GGA is self-consistent on the ground state's structure and magnetic order, without spin–orbit coupling. In our tests against measured gaps, mean errors for s–p semiconductors and wide-gap insulators were: TASK +0.1 and −0.5 eV, mTASK +0.4 and +0.5, LAK −0.2 and −2.4, HLE17 −0.3 and −1.7, and r²SCAN −0.6 and −2.5. All were low for oxides with empty d shells, and TASK averaged −0.7 in oxides and fluorides. VASP gives the levels, and our own scripts find the band edges. Any check in GPAW calls Libxc through a wrapper of our own for LAK and HLE17, and makes some of its PAW files afresh.", "caveats": ["HLE17's authors scaled its exchange and correlation empirically, partly to match semiconductors' measured band gaps, and this crystal may have been among those used."]}, "values": {"band_gap_in_HLE17_in_eV": 3.14, "excess_of_the_least_direct_gap_over_the_band_gap_in_HLE17_in_eV": 0.52}, "structure": {"cell": {"a": 6.242}, "sites": [["Sr", "4a", 0, 0, 0], ["Se", "4b", 0.5, 0.5, 0.5]], "relaxed_in": "r²SCAN+rVV10", "starting_structure": "a measured one from the Crystallography Open Database"}, "notes_on_the_results": {"notes": ["Band gap in HLE17, by VASP, on the structure that r²SCAN+rVV10 gave: 3.14 eV, indirect, from Γ to X. The least direct gap is 3.67 eV, at X.", "Band gap in r²SCAN+rVV10 itself, by our DFT code in the ground state: 2.59 eV, indirect, from Γ to X."]}, "run_times": {"this_calculation": ["VASP, HLE17 ground state and band-edge search (2 atoms, 5×5×5 k-mesh): 2.7 min on 16 vCPUs (AMD EPYC)."]}}